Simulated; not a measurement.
{"formula": "ZrPd2Pt", "space_group": "Cmcm", "property": "electric field gradients and quadrupole couplings", "method": {"name": "r²SCAN", "program": "our DFT code", "known_error": "These runs use's own PAW data, which differ from the ground state's."}, "notes": ["The gradients are for atoms at rest. Vzz is the tensor's principal value of largest size. A coupling is the size of eQVzz/h, for the isotope's tabulated quadrupole moment Q (Stone, IAEA, INDC(NDS)-0833, 2021).", "Spin–orbit coupling is left out, which can move the gradients at and beside Pt. In our tests it moved some heavy elements' by next to nothing, and Bi's in Bi₂Se₃ by over half.", "We haven't compared a gradient at Pt with measurement, so the known error doesn't cover it."], "caution": "Some of these results are doubtful; see the notes after them.", "structure": {"cell": {"a": 5.636, "b": 9.832, "c": 4.652}, "sites": [["Zr", "4c", 0, 0.1699, 0.25], ["Pd", "8g", 0.2471, 0.4202, 0.25], ["Pt", "4c", 0, 0.6661, 0.25]], "relaxed_in": "r²SCAN", "starting_structure": "a calculated one from the Alexandria database"}, "values": {"sites": {"Zr": {"Vzz_1e21_V_per_m2": -3.98, "asymmetry": 0.19, "isotope": "91Zr", "quadrupole_coupling_size_MHz": 16.9, "highest_NQR_line_MHz": 5.04}, "Pd": {"Vzz_1e21_V_per_m2": 7.56, "asymmetry": 0.2, "isotope": "105Pd", "quadrupole_coupling_size_MHz": 121, "highest_NQR_line_MHz": 35.9}, "Pt": {"Vzz_1e21_V_per_m2": 20.0, "asymmetry": 0.14, "Vzz_axis": "along a (towards a neighbouring Zr)"}}}, "ground_state": {"method": "r²SCAN", "program": "our DFT code", "energy_above_hull_meV_per_atom": 0, "magnetic_order": "none"}, "notes_on_the_results": {"notes": ["By Löwdin's projections in our DFT code, Pt's d orbitals hold 9.01 electrons, and dxy + dx²−y² − (dxz + dyz)/2 − dz² is +0.03, with z along the axis of Vzz. These counts move charge from anions to cations, so they compare only between sites with like neighbours, and to about 0.03 electron. A positive imbalance makes Vzz more positive, but uneven p orbitals, which aren't counted, often outweigh it.", "The gradient at Pd and Pt is what is left of large parts that cancel. In our repeats of gradients over 0.3 × 10²¹ V/m² that passed our other checks, our DFT code's and VASP's sizes differed by over a quarter at 3 of 36 sites of Pd.", "At Zr and Pd, a coarser mesh of k-points may change the gradient by up to a quarter, or by 0.04 × 10²¹ V/m² where it is small."]}, "run_times": {"this_property": ["Our DFT code, r²SCAN single point with electric field gradients (8 atoms, 3,120 k-points): 72 s on 4 vCPUs (Intel Xeon).", "Our DFT code, r²SCAN single point with electric field gradients on a coarser k-mesh as a check (8 atoms, 1,536 k-points): 53 s on 4 vCPUs (Intel Xeon).", "Our DFT code, r²SCAN single point (8 atoms, 720 k-points): 41 s on 4 vCPUs (Intel Xeon).", "Together these used 11 vCPU-minutes."]}}